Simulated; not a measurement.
{"film": "hydrogenated amorphous silicon carbide (SiC:H) with 42% H", "gas": "H₂O", "bond": "Si–CH₃", "reaction": "Si–CH₃ + H₂O → Si–OH + CH₄", "method": "Plane-wave PAW DFT in VASP 6.6.1, at Γ, in fixed periodic cells with one molecule and no spin. The learned potential PET-MAD, with D3(BJ), proposed paths from each bond's roomiest sides, chose the bonds that DFT repeats, and chose the optimiser's steps. r²SCAN+rVV10 converged every minimum and saddle on its own forces at 400 eV, and relaxed down both sides of each saddle. Vibrations, and the energies that an outcome or a doubt quotes, are also at those settings. The other energies are single points at those structures, at 600 eV and with harder PAW datasets for most non-metals, in r²SCAN+rVV10, r²SCAN, rev-vdW-DF2 and PBE0-D3(BJ), of which the last three may prefer other structures. The top and the products were also tried as a triplet and with opposed spins, in r²SCAN+rVV10.", "cells": "The film is modelled by 5 periodic cells, with no surface, which were chosen from 12 for a low energy and a wide gap. Each was built from chosen groups, with no dangling bond, by Wooten, Winer and Weaire's bond switching on our own rough springs, at a chosen 1.95 g/cm³, so its chemistry is assumed, and a deposited film has more defects. The learned potential PET-MAD-S 1.6 then relaxed each, with or without a brief anneal, and kept whichever of 70 or more local disturbances lowered it, and r²SCAN+rVV10 relaxed it to zero stress. This record uses 5 of them, with their atoms relaxed again in VASP.", "atoms_in_a_cell": {"Si": 40, "C": 44, "H": 60}, "check_against_measurements": "These reactions missed our check against the literature, which is thin, and covers only H₂O and H₂ at Si–O, Ge–O, Si–Si and Si–N. With zero-point energies, r²SCAN+rVV10's lowest energies of reaction were 0.5 to 1.6 eV under four measured enthalpies, in silica, a sodium silicate and amorphous silicon, with one sign right. That mean error of 1.1 eV, or 530% of their size, misses both our first mark of 35% and the looser 0.3 eV that replaced it. Looking afterwards, we found each measured value between our lowest and typical ones, so these quickly made cells' most strained bonds are probably weaker than those that such measurements see. Only two of three measured orders were right, as H₂ came out harder to free from silicon than from its nitride. Two barriers met their mark of 25% on average, which says little: H₂'s release from silicon was 36% too high, and SiO₂'s typical barrier for H₂O matched a value that a model only extrapolates from the growth of cracks.", "known_errors": "In 14 such reactions of small molecules, all four functionals put the top too low against CCSD(T), by 0.16 to 0.23 eV on average (12 to 18%). So their agreement doesn't bound the error, and a rate may be 10³ to 10⁴ times too high at 25 °C, though tunnelling would raise the true one. Their energies of reaction were 0.03 to 0.05 eV off (4 to 8%). At 26 bonds in films, none of them a sulphide or selenide, our second DFT code agreed in r²SCAN+rVV10 to about 0.01 eV (1 to 2%). So did a 2×2×2 mesh, but for In₂O₃ and silicon's Si–Si, where it was 0.05 to 0.08 eV higher (3 to 13%). The search can miss the molecule's lowest pose near a bond, which leaves a barrier too low. The rest is by the learned potential. In a cell twice as wide, tops moved by 0.05 eV on average (3%) and products by 0.08 eV (13%), mostly down. The choice of random bonds leaves a typical value unsure by about 0.2 eV (11% of a top, and 27% of an energy of reaction), and a lowest value depends on these cells' few most strained bonds. In eight cases of silicon's compounds with no metal, a search with twice the effort moved no lowest or median top or energy of reaction by over 0.07 eV (7% of their mean size).", "definitions": "The molecule H–Y splits across one of the film's bonds M–X, to give M–Y and X–H. Here M is Si, X is C, and Y is the molecule's O. Energies over the free gas include the strain of making room in a cell of fixed volume, which a surface would spare, and which can outweigh the bonds' own energies in a dense film or for a large molecule. The molecule reacts alone, inside the film. A second molecule, a surface, a charge or a radical can lower the barrier greatly. Other reactions, as where H goes to an atom that isn't bonded to M, weren't searched, and may be easier or end lower. These products too may lie lower once they have moved further apart. The top is the path's highest saddle, and the barrier counts from the lowest minimum found before it, which is usually the intact molecule near the bond or bound to M. Its way through the film to that minimum isn't included, and may be the slower step. The potential also proposed other forms of the molecule and of the products near the path's two ends, and the ways between those and the path weren't followed. The energy of reaction is that of the products' lowest form found, with the molecule that leaves taken to the gas. Where the film relaxed lower once the gas was taken away, energies count from that. Rates are for one bond, by harmonic transition-state theory, with no tunnelling or back reaction. Only the molecule, M, X and X's own H vibrate, none more softly than 60 cm⁻¹. A prefactor goes with the barrier as given, and so holds the zero-point term. The rate at 1 bar is the rate once there times the chance that a molecule is there, in equilibrium with an ideal gas, and free energies have each gas at 1 bar. The film needn't last at these temperatures.", "search": "The cells have 10 such bonds. The potential searched 10 at random. At the random ones it found a saddle at 10. Those counts aren't DFT's.", "summary_eV": {"the lowest top over the free gas": {"r²SCAN+rVV10": 1.56, "r²SCAN": 1.77, "rev-vdW-DF2": 1.54, "PBE0-D3(BJ)": 1.71}, "the barrier at the bond with the lowest top": {"r²SCAN+rVV10": 1.84, "r²SCAN": 1.86, "rev-vdW-DF2": 1.71, "PBE0-D3(BJ)": 1.94}, "the lowest energy of reaction": {"r²SCAN+rVV10": -1.37, "r²SCAN": -1.47, "rev-vdW-DF2": -1.29, "PBE0-D3(BJ)": -1.19}, "a typical top over the free gas": {"r²SCAN+rVV10": 2.16, "r²SCAN": 2.38, "rev-vdW-DF2": 2.17, "PBE0-D3(BJ)": 2.27, "note": "It's over 3 bonds."}, "a typical barrier": {"r²SCAN+rVV10": 2.39, "r²SCAN": 2.41, "rev-vdW-DF2": 2.3, "PBE0-D3(BJ)": 2.46, "note": "It's over 3 bonds."}, "a typical energy of reaction": {"r²SCAN+rVV10": -1.3, "r²SCAN": -1.4, "rev-vdW-DF2": -1.19, "PBE0-D3(BJ)": -1.14, "note": "It's over 3 bonds."}}, "methods_agree_on": {"the sign of the lowest energy of reaction": true, "the sign of a typical energy of reaction": true, "the order of the bonds' tops": true, "the order of their energies of reaction": true}, "bonds": [{"cell": 1, "atoms_M_and_X": [11, 83], "chosen_for": "a low top", "outcome": "The path has one saddle.", "over_the_free_gas_and_the_bare_film_eV": {"before the top": {"r²SCAN+rVV10": -0.52, "r²SCAN": -0.29, "rev-vdW-DF2": -0.43, "PBE0-D3(BJ)": -0.45}, "top": {"r²SCAN+rVV10": 1.63, "r²SCAN": 1.84, "rev-vdW-DF2": 1.61, "PBE0-D3(BJ)": 1.75}, "products": {"r²SCAN+rVV10": -1.37, "r²SCAN": -1.47, "rev-vdW-DF2": -1.29, "PBE0-D3(BJ)": -1.19}}, "barrier_eV": {"r²SCAN+rVV10": 2.15, "r²SCAN": 2.14, "rev-vdW-DF2": 2.05, "PBE0-D3(BJ)": 2.2}, "r²SCAN+rVV10": {"zero-point_energies_to_add_eV": {"before the top": 0.07, "top": -0.05, "products": 0.0}, "top's_imaginary_wavenumber_with_the_rest_of_the_film_held_per_cm": 1107, "bare_film": {"M's_neighbours_Å": "C 1.85, C 1.86, C 1.89, C 1.90", "X's_neighbours_Å": "H 1.09, H 1.09, H 1.10, Si 1.85", "angles_at_X_from_M_degrees": [105, 111, 116], "distances_Å": {"M–X": 1.85}, "Bader_charges": {"M": 2.78, "X": -0.76}, "gap_at_Γ_eV": {"r²SCAN+rVV10": 3.16, "PBE0-D3(BJ)": 4.57}}, "before the top": {"distances_Å": {"M–X": 1.85, "M–Y": 3.37, "Y–H": 0.97, "X–H": 4.07}, "Bader_charges": {"M": 2.78, "X": -0.78, "Y": -1.26, "H": 0.6}, "Y's_neighbours_Å": "H 0.97, H 0.97", "gap_at_Γ_eV": {"r²SCAN+rVV10": 3.17, "PBE0-D3(BJ)": 4.58}}, "top": {"distances_Å": {"M–X": 2.18, "M–Y": 1.99, "Y–H": 1.25, "X–H": 1.34}, "Bader_charges": {"M": 2.79, "X": -0.58, "Y": -1.32, "H": 0.43}, "gap_at_Γ_eV": {"r²SCAN+rVV10": 3.12, "PBE0-D3(BJ)": 4.53}}, "products": {"distances_Å": {"M–Y": 1.66}, "Bader_charges": {"M": 2.9, "Y": -1.45}, "Y's_neighbours_Å": "H 0.97, Si 1.66", "gap_at_Γ_eV": {"r²SCAN+rVV10": 3.16, "PBE0-D3(BJ)": 4.58}}, "atoms_about_M_at_the_top_Å": "Si(M) 0.00 0.00 0.00; H(H) 0.53 -0.94 -1.49; C 0.63 1.71 -0.39; C -1.79 -0.17 0.63; C 0.53 -0.60 1.79; O(Y) -0.45 -0.30 -1.91; C(X) 1.44 -1.50 -0.67; H 0.00 2.15 -1.17; H 1.64 1.65 -0.81; H 2.33 -0.96 -0.33; H -0.18 0.42 -2.50; H 1.20 -2.29 0.04; Si -1.14 -1.56 1.75; H 1.47 -1.14 1.88; H 1.73 -2.03 -1.59; H -1.97 -1.63 -1.88; H -0.34 -3.50 0.34; H -0.15 -2.39 -2.87; H 2.21 -1.80 -3.19; H 2.43 -3.48 1.02; H 0.51 0.45 -4.47", "rates": {"25 °C": {"log10_prefactor_per_s": 14.0, "log10_rate_once_there_per_s": -22.3, "log10_rate_at_1_bar_per_s": -22.4, "its_range_over_the_methods": [-25.1, -21.3], "free_energy_of_reaction_eV": -1.36}, "400 °C": {"log10_prefactor_per_s": 12.8, "log10_rate_once_there_per_s": -3.2, "log10_rate_at_1_bar_per_s": -6.6, "its_range_over_the_methods": [-8.3, -6.5], "free_energy_of_reaction_eV": -1.33}, "900 °C": {"log10_prefactor_per_s": 12.5, "log10_rate_once_there_per_s": 3.3, "log10_rate_at_1_bar_per_s": -1.4, "its_range_over_the_methods": [-2.3, -1.3], "free_energy_of_reaction_eV": -1.29}}}}, {"cell": 2, "atoms_M_and_X": [3, 84], "chosen_for": "being typical", "outcome": "The path has one saddle.", "over_the_free_gas_and_the_bare_film_eV": {"before the top": {"r²SCAN+rVV10": -0.29, "r²SCAN": -0.07, "rev-vdW-DF2": -0.16, "PBE0-D3(BJ)": -0.21}, "top": {"r²SCAN+rVV10": 2.17, "r²SCAN": 2.39, "rev-vdW-DF2": 2.14, "PBE0-D3(BJ)": 2.3}, "products": {"r²SCAN+rVV10": -1.25, "r²SCAN": -1.35, "rev-vdW-DF2": -1.15, "PBE0-D3(BJ)": -1.09}}, "barrier_eV": {"r²SCAN+rVV10": 2.46, "r²SCAN": 2.46, "rev-vdW-DF2": 2.31, "PBE0-D3(BJ)": 2.51}, "r²SCAN+rVV10": {"zero-point_energies_to_add_eV": {"before the top": 0.08, "top": -0.04, "products": 0.01}, "top's_imaginary_wavenumber_with_the_rest_of_the_film_held_per_cm": 945, "bare_film": {"M's_neighbours_Å": "C 1.86, C 1.88, C 1.88, C 1.90", "X's_neighbours_Å": "H 1.09, H 1.10, H 1.10, Si 1.88", "angles_at_X_from_M_degrees": [106, 108, 120], "distances_Å": {"M–X": 1.88}, "Bader_charges": {"M": 2.78, "X": -0.73}, "gap_at_Γ_eV": {"r²SCAN+rVV10": 3.07, "PBE0-D3(BJ)": 4.47}}, "before the top": {"distances_Å": {"M–X": 1.89, "M–Y": 3.74, "Y–H": 0.97, "X–H": 2.8}, "Bader_charges": {"M": 2.78, "X": -0.75, "Y": -1.24, "H": 0.61}, "Y's_neighbours_Å": "H 0.97, H 0.97", "gap_at_Γ_eV": {"r²SCAN+rVV10": 3.06, "PBE0-D3(BJ)": 4.46}}, "top": {"distances_Å": {"M–X": 2.34, "M–Y": 1.91, "Y–H": 1.09, "X–H": 1.48}, "Bader_charges": {"M": 2.76, "X": -0.57, "Y": -1.38, "H": 0.58}, "gap_at_Γ_eV": {"r²SCAN+rVV10": 3.06, "PBE0-D3(BJ)": 4.44}}, "products": {"distances_Å": {"M–Y": 1.67}, "Bader_charges": {"M": 2.92, "Y": -1.45}, "Y's_neighbours_Å": "H 0.96, Si 1.67", "gap_at_Γ_eV": {"r²SCAN+rVV10": 3.05, "PBE0-D3(BJ)": 4.46}}, "atoms_about_M_at_the_top_Å": "Si(M) 0.00 0.00 0.00; C 0.92 0.09 -1.60; O(Y) 1.11 -0.42 1.50; C 0.06 1.81 0.65; C -1.91 -0.31 -0.12; H(H) 1.13 -1.38 0.98; C(X) 0.56 -2.27 -0.06; H 1.63 -0.75 -1.73; H 1.10 2.05 0.90; H -0.47 1.86 1.61; H 1.93 0.05 1.75; H 0.33 -2.34 -1.12; Si -2.29 -1.09 1.56; H 1.63 -2.55 -0.03; H 0.01 -3.06 0.44; H -0.38 -0.41 3.10; H 3.14 0.87 0.07; H -2.05 -2.52 1.27; H -1.68 -3.00 -0.93; H -0.46 -3.42 2.12; H 3.74 -0.37 2.55; H 2.81 -2.44 2.90; H 1.64 -4.04 -2.15; H 1.56 -4.89 -0.64", "rates": {"25 °C": {"log10_prefactor_per_s": 14.5, "log10_rate_once_there_per_s": -27.0, "log10_rate_at_1_bar_per_s": -30.7, "its_range_over_the_methods": [-34.4, -30.2], "free_energy_of_reaction_eV": -1.24}, "400 °C": {"log10_prefactor_per_s": 13.3, "log10_rate_once_there_per_s": -5.1, "log10_rate_at_1_bar_per_s": -10.7, "its_range_over_the_methods": [-12.4, -10.5], "free_energy_of_reaction_eV": -1.22}, "900 °C": {"log10_prefactor_per_s": 12.9, "log10_rate_once_there_per_s": 2.4, "log10_rate_at_1_bar_per_s": -3.7, "its_range_over_the_methods": [-4.7, -3.6], "free_energy_of_reaction_eV": -1.18}}}}, {"cell": 2, "atoms_M_and_X": [36, 83], "chosen_for": "being typical", "outcome": "The path has one saddle. The barrier counts from another minimum of the molecule's, which lies 0.32 eV under the path's start.", "over_the_free_gas_and_the_bare_film_eV": {"before the top": {"r²SCAN+rVV10": 0.02, "r²SCAN": 0.21, "rev-vdW-DF2": 0.14, "PBE0-D3(BJ)": 0.03}, "top": {"r²SCAN+rVV10": 2.32, "r²SCAN": 2.55, "rev-vdW-DF2": 2.37, "PBE0-D3(BJ)": 2.41}, "products": {"r²SCAN+rVV10": -1.31, "r²SCAN": -1.42, "rev-vdW-DF2": -1.22, "PBE0-D3(BJ)": -1.14}}, "barrier_eV": {"r²SCAN+rVV10": 2.3, "r²SCAN": 2.34, "rev-vdW-DF2": 2.24, "PBE0-D3(BJ)": 2.39}, "r²SCAN+rVV10": {"zero-point_energies_to_add_eV": {"before the top": 0.06, "top": -0.04, "products": 0.01}, "top's_imaginary_wavenumber_with_the_rest_of_the_film_held_per_cm": 1017, "bare_film": {"M's_neighbours_Å": "H 1.48, C 1.84, C 1.88, C 1.90", "X's_neighbours_Å": "H 1.09, H 1.10, H 1.10, Si 1.88", "angles_at_X_from_M_degrees": [109, 111, 115], "distances_Å": {"M–X": 1.88}, "Bader_charges": {"M": 2.74, "X": -0.74}, "gap_at_Γ_eV": {"r²SCAN+rVV10": 3.07, "PBE0-D3(BJ)": 4.47}}, "before the top": {"distances_Å": {"M–X": 1.88, "M–Y": 5.78, "Y–H": 0.97, "X–H": 5.58}, "Bader_charges": {"M": 2.74, "X": -0.7, "Y": -1.23, "H": 0.59}, "Y's_neighbours_Å": "H 0.97, H 0.97", "gap_at_Γ_eV": {"r²SCAN+rVV10": 3.03, "PBE0-D3(BJ)": 4.45}}, "top": {"distances_Å": {"M–X": 2.21, "M–Y": 1.97, "Y–H": 1.12, "X–H": 1.42}, "Bader_charges": {"M": 2.74, "X": -0.61, "Y": -1.35, "H": 0.54}, "gap_at_Γ_eV": {"r²SCAN+rVV10": 3.03, "PBE0-D3(BJ)": 4.4}}, "products": {"distances_Å": {"M–Y": 1.67}, "Bader_charges": {"M": 2.87, "Y": -1.44}, "Y's_neighbours_Å": "H 0.97, Si 1.67", "gap_at_Γ_eV": {"r²SCAN+rVV10": 3.05, "PBE0-D3(BJ)": 4.44}}, "atoms_about_M_at_the_top_Å": "Si(M) 0.00 0.00 0.00; H 0.78 -0.16 -1.24; C -1.05 -1.53 0.12; C -1.24 1.44 -0.37; H(H) 1.18 0.31 1.52; O(Y) 0.73 1.31 1.29; C(X) 1.68 -0.95 1.07; H -0.41 -2.42 0.08; H 1.91 1.38 -0.71; H 1.46 -1.94 0.70; H 0.14 1.72 1.94; H 2.63 -0.63 0.61; H -0.85 0.28 2.80; Si -2.12 -1.56 -1.37; Si -0.03 2.81 -1.00; H 1.89 -1.09 2.15; H 1.56 -2.23 -1.52; H 0.01 -2.58 2.63; H 2.50 2.61 1.36; H 1.41 0.91 3.52; H 3.12 -2.75 0.00; H 4.15 0.03 1.93; H 4.03 -1.99 1.73", "rates": {"25 °C": {"log10_prefactor_per_s": 14.0, "log10_rate_once_there_per_s": -24.8, "log10_rate_at_1_bar_per_s": -33.4, "its_range_over_the_methods": [-37.3, -33.4], "free_energy_of_reaction_eV": -1.28}, "400 °C": {"log10_prefactor_per_s": 13.0, "log10_rate_once_there_per_s": -4.2, "log10_rate_at_1_bar_per_s": -12.0, "its_range_over_the_methods": [-13.7, -12.0], "free_energy_of_reaction_eV": -1.24}, "900 °C": {"log10_prefactor_per_s": 12.7, "log10_rate_once_there_per_s": 2.8, "log10_rate_at_1_bar_per_s": -4.5, "its_range_over_the_methods": [-5.5, -4.5], "free_energy_of_reaction_eV": -1.18}}}}, {"cell": 3, "atoms_M_and_X": [36, 84], "chosen_for": "being typical", "outcome": "The path has one saddle.", "over_the_free_gas_and_the_bare_film_eV": {"before the top": {"r²SCAN+rVV10": -0.43, "r²SCAN": -0.24, "rev-vdW-DF2": -0.36, "PBE0-D3(BJ)": -0.37}, "top": {"r²SCAN+rVV10": 1.98, "r²SCAN": 2.2, "rev-vdW-DF2": 2.0, "PBE0-D3(BJ)": 2.11}, "products": {"r²SCAN+rVV10": -1.32, "r²SCAN": -1.42, "rev-vdW-DF2": -1.21, "PBE0-D3(BJ)": -1.19}}, "barrier_eV": {"r²SCAN+rVV10": 2.41, "r²SCAN": 2.43, "rev-vdW-DF2": 2.36, "PBE0-D3(BJ)": 2.48}, "r²SCAN+rVV10": {"zero-point_energies_to_add_eV": {"before the top": 0.05, "top": -0.04, "products": 0.02}, "top's_imaginary_wavenumber_with_the_rest_of_the_film_held_per_cm": 899, "bare_film": {"M's_neighbours_Å": "C 1.84, C 1.87, C 1.88, C 1.89", "X's_neighbours_Å": "H 1.09, H 1.10, H 1.10, Si 1.89", "angles_at_X_from_M_degrees": [104, 109, 122], "distances_Å": {"M–X": 1.89}, "Bader_charges": {"M": 2.79, "X": -0.72}, "gap_at_Γ_eV": {"r²SCAN+rVV10": 2.92, "PBE0-D3(BJ)": 4.32}}, "before the top": {"distances_Å": {"M–X": 1.89, "M–Y": 5.03, "Y–H": 0.97, "X–H": 3.57}, "Bader_charges": {"M": 2.79, "X": -0.7, "Y": -1.24, "H": 0.6}, "Y's_neighbours_Å": "H 0.97, H 0.97", "gap_at_Γ_eV": {"r²SCAN+rVV10": 2.92, "PBE0-D3(BJ)": 4.32}}, "top": {"distances_Å": {"M–X": 2.34, "M–Y": 1.98, "Y–H": 1.12, "X–H": 1.42}, "Bader_charges": {"M": 2.75, "X": -0.53, "Y": -1.34, "H": 0.54}, "gap_at_Γ_eV": {"r²SCAN+rVV10": 2.9, "PBE0-D3(BJ)": 4.3}}, "products": {"distances_Å": {"M–Y": 1.67}, "Bader_charges": {"M": 2.92, "Y": -1.45}, "Y's_neighbours_Å": "H 0.96, Si 1.67", "gap_at_Γ_eV": {"r²SCAN+rVV10": 2.93, "PBE0-D3(BJ)": 4.32}}, "atoms_about_M_at_the_top_Å": "Si(M) 0.00 0.00 0.00; C 1.16 0.04 -1.41; C 1.09 0.16 1.56; C -0.87 1.69 0.27; H(H) -0.79 -1.67 -0.66; O(Y) -0.05 -1.98 0.12; H 0.00 2.32 -0.05; C(X) -1.72 -0.85 -1.35; H 1.98 -0.64 -1.13; H 0.73 -0.37 -2.33; H -1.61 1.88 -0.52; H 0.75 -2.43 -0.20; H -1.99 0.15 -1.68; H -1.79 -1.44 1.46; Si -0.33 0.09 2.89; H -1.42 -1.39 -2.26; H -2.61 -1.34 -0.95; H -1.78 1.77 -2.39; H 0.26 -2.83 1.98; H -3.70 0.21 -0.61; C 1.20 -2.83 2.54; H 0.28 -3.15 -2.95; H 1.31 -4.52 -0.24; H -3.89 -1.91 -2.86", "rates": {"25 °C": {"log10_prefactor_per_s": 12.7, "log10_rate_once_there_per_s": -28.1, "log10_rate_at_1_bar_per_s": -28.3, "its_range_over_the_methods": [-31.4, -28.1], "free_energy_of_reaction_eV": -1.29}, "400 °C": {"log10_prefactor_per_s": 11.6, "log10_rate_once_there_per_s": -6.5, "log10_rate_at_1_bar_per_s": -9.6, "its_range_over_the_methods": [-11.2, -9.6], "free_energy_of_reaction_eV": -1.25}, "900 °C": {"log10_prefactor_per_s": 11.2, "log10_rate_once_there_per_s": 0.8, "log10_rate_at_1_bar_per_s": -3.2, "its_range_over_the_methods": [-4.1, -3.2], "free_energy_of_reaction_eV": -1.19}}}}, {"cell": 4, "atoms_M_and_X": [27, 84], "chosen_for": "low products", "outcome": "The path has one saddle.", "over_the_free_gas_and_the_bare_film_eV": {"before the top": {"r²SCAN+rVV10": 0.44, "r²SCAN": 0.66, "rev-vdW-DF2": 0.56, "PBE0-D3(BJ)": 0.47}, "top": {"r²SCAN+rVV10": 1.86, "r²SCAN": 2.08, "rev-vdW-DF2": 1.85, "PBE0-D3(BJ)": 1.96}, "products": {"r²SCAN+rVV10": -1.33, "r²SCAN": -1.44, "rev-vdW-DF2": -1.26, "PBE0-D3(BJ)": -1.16}}, "barrier_eV": {"r²SCAN+rVV10": 1.42, "r²SCAN": 1.42, "rev-vdW-DF2": 1.3, "PBE0-D3(BJ)": 1.49}, "r²SCAN+rVV10": {"zero-point_energies_to_add_eV": {"before the top": 0.1, "top": -0.06, "products": 0.01}, "top's_imaginary_wavenumber_with_the_rest_of_the_film_held_per_cm": 1135, "bare_film": {"M's_neighbours_Å": "C 1.89, C 1.92, C 1.94, Si 2.47", "X's_neighbours_Å": "H 1.09, H 1.09, H 1.10, Si 1.89", "angles_at_X_from_M_degrees": [107, 107, 119], "distances_Å": {"M–X": 1.89}, "Bader_charges": {"M": 2.02, "X": -0.74}, "gap_at_Γ_eV": {"r²SCAN+rVV10": 3.24, "PBE0-D3(BJ)": 4.67}}, "before the top": {"distances_Å": {"M–X": 1.91, "M–Y": 2.29, "Y–H": 0.98, "X–H": 2.57}, "Bader_charges": {"M": 2.1, "X": -0.66, "Y": -1.27, "H": 0.6}, "Y's_neighbours_Å": "H 0.98, H 0.98", "gap_at_Γ_eV": {"r²SCAN+rVV10": 3.25, "PBE0-D3(BJ)": 4.68}}, "top": {"distances_Å": {"M–X": 2.33, "M–Y": 1.93, "Y–H": 1.18, "X–H": 1.39}, "Bader_charges": {"M": 2.09, "X": -0.56, "Y": -1.35, "H": 0.48}, "gap_at_Γ_eV": {"r²SCAN+rVV10": 3.14, "PBE0-D3(BJ)": 4.58}}, "products": {"distances_Å": {"M–Y": 1.67}, "Bader_charges": {"M": 2.17, "Y": -1.46}, "Y's_neighbours_Å": "H 0.97, Si 1.67", "gap_at_Γ_eV": {"r²SCAN+rVV10": 3.21, "PBE0-D3(BJ)": 4.65}}, "atoms_about_M_at_the_top_Å": "Si(M) 0.00 0.00 0.00; H(H) -1.00 1.09 -1.18; C 1.42 1.26 0.16; O(Y) -0.41 0.32 -1.86; C -0.57 -0.58 1.82; C(X) -1.49 1.79 -0.08; Si 0.35 -2.30 -0.73; H 1.05 2.10 0.77; H 0.31 0.75 -2.36; H -1.37 1.96 0.99; H -1.11 2.72 -0.55; H -2.57 1.73 -0.27; H -2.59 -0.92 -1.53; H -3.51 0.11 0.30; H 2.02 1.61 -2.59; H -1.42 1.63 -3.25; H 1.46 -1.11 -3.65; H -0.21 -0.78 -4.00; H 0.19 4.04 0.94; H 0.46 1.48 -4.21; H -3.18 2.91 -1.96", "rates": {"25 °C": {"log10_prefactor_per_s": 15.5, "log10_rate_once_there_per_s": -8.5, "log10_rate_at_1_bar_per_s": -25.1, "its_range_over_the_methods": [-28.9, -25.0], "free_energy_of_reaction_eV": -1.31}, "400 °C": {"log10_prefactor_per_s": 14.2, "log10_rate_once_there_per_s": 3.6, "log10_rate_at_1_bar_per_s": -8.2, "its_range_over_the_methods": [-9.9, -8.2], "free_energy_of_reaction_eV": -1.27}, "900 °C": {"log10_prefactor_per_s": 13.9, "log10_rate_once_there_per_s": 7.8, "log10_rate_at_1_bar_per_s": -2.2, "its_range_over_the_methods": [-3.2, -2.2], "free_energy_of_reaction_eV": -1.2}}}}, {"cell": 5, "atoms_M_and_X": [20, 83], "chosen_for": "a low top", "outcome": "The path has one saddle. The barrier counts from another minimum of the molecule's, which lies 0.08 eV under the path's start. That minimum was found close by in another search, which may not be among these runs.", "over_the_free_gas_and_the_bare_film_eV": {"before the top": {"r²SCAN+rVV10": -0.27, "r²SCAN": -0.08, "rev-vdW-DF2": -0.17, "PBE0-D3(BJ)": -0.23}, "top": {"r²SCAN+rVV10": 1.56, "r²SCAN": 1.77, "rev-vdW-DF2": 1.54, "PBE0-D3(BJ)": 1.71}, "products": {"r²SCAN+rVV10": -1.28, "r²SCAN": -1.37, "rev-vdW-DF2": -1.22, "PBE0-D3(BJ)": -1.09}}, "barrier_eV": {"r²SCAN+rVV10": 1.84, "r²SCAN": 1.86, "rev-vdW-DF2": 1.71, "PBE0-D3(BJ)": 1.94}, "r²SCAN+rVV10": {"zero-point_energies_to_add_eV": {"before the top": 0.07, "top": -0.05, "products": 0.01}, "top's_imaginary_wavenumber_with_the_rest_of_the_film_held_per_cm": 1085, "bare_film": {"M's_neighbours_Å": "C 1.86, C 1.88, Si 2.28, Si 2.39", "X's_neighbours_Å": "H 1.09, H 1.09, H 1.10, Si 1.88", "angles_at_X_from_M_degrees": [108, 109, 114], "distances_Å": {"M–X": 1.88}, "Bader_charges": {"M": 1.65, "X": -0.69}, "gap_at_Γ_eV": {"r²SCAN+rVV10": 2.84, "PBE0-D3(BJ)": 4.35}}, "before the top": {"distances_Å": {"M–X": 1.88, "M–Y": 5.43, "Y–H": 0.97, "X–H": 5.1}, "Bader_charges": {"M": 1.59, "X": -0.67, "Y": -1.25, "H": 0.61}, "Y's_neighbours_Å": "H 0.97, H 0.97", "gap_at_Γ_eV": {"r²SCAN+rVV10": 2.81, "PBE0-D3(BJ)": 4.32}}, "top": {"distances_Å": {"M–X": 2.26, "M–Y": 1.93, "Y–H": 1.15, "X–H": 1.45}, "Bader_charges": {"M": 1.56, "X": -0.56, "Y": -1.36, "H": 0.5}, "gap_at_Γ_eV": {"r²SCAN+rVV10": 2.77, "PBE0-D3(BJ)": 4.27}}, "products": {"distances_Å": {"M–Y": 1.67}, "Bader_charges": {"M": 1.56, "Y": -1.44}, "Y's_neighbours_Å": "H 0.97, Si 1.67", "gap_at_Γ_eV": {"r²SCAN+rVV10": 2.91, "PBE0-D3(BJ)": 4.4}}, "atoms_about_M_at_the_top_Å": "Si(M) 0.00 0.00 0.00; C 0.09 -1.18 -1.46; H(H) -1.63 0.65 0.74; O(Y) -0.84 1.46 0.94; C(X) -2.20 -0.51 0.08; Si 0.68 -1.49 1.60; Si 1.80 1.33 -0.91; H -0.43 -0.77 -2.34; H -0.60 1.54 1.90; H -0.36 -2.16 -1.27; H -2.03 -1.58 0.20; H -2.57 -0.31 -0.93; H 1.54 1.69 1.62; H -3.02 -0.28 0.78; H -2.25 1.99 -1.09; H -0.80 -3.13 0.31; H -0.47 1.60 3.43; H -1.02 3.72 0.94; H -3.37 2.17 1.39; H -2.85 0.32 3.13; H -4.55 0.72 0.05", "rates": {"25 °C": {"log10_prefactor_per_s": 13.9, "log10_rate_once_there_per_s": -17.1, "log10_rate_at_1_bar_per_s": -20.5, "its_range_over_the_methods": [-24.1, -20.1], "free_energy_of_reaction_eV": -1.25}, "400 °C": {"log10_prefactor_per_s": 12.7, "log10_rate_once_there_per_s": -1.1, "log10_rate_at_1_bar_per_s": -6.4, "its_range_over_the_methods": [-8.0, -6.2], "free_energy_of_reaction_eV": -1.21}, "900 °C": {"log10_prefactor_per_s": 12.2, "log10_rate_once_there_per_s": 4.4, "log10_rate_at_1_bar_per_s": -1.4, "its_range_over_the_methods": [-2.3, -1.3], "free_energy_of_reaction_eV": -1.14}}}}], "run_times": ["r²SCAN+rVV10 relaxation of the film alone, in VASP, 5 runs (144 atoms): 176 to 213 s each on 16 vCPUs (AMD EPYC, Intel Xeon).", "a search for the reaction's paths with the learned potential PET-MAD and D3(BJ), 5 runs (147 atoms): 902 to 2,773 s each on 8 vCPUs (AMD EPYC).", "r²SCAN+rVV10 search for the saddle and its two sides, in VASP, with the learned potential PET-MAD choosing the steps, 6 runs (147 atoms): 1,655 to 3,336 s each on 16 vCPUs (AMD EPYC, Intel Xeon).", "r²SCAN+rVV10 relaxation of the products, in VASP, with the learned potential PET-MAD choosing the steps, 12 runs (142 atoms): 185 to 511 s each on 16 vCPUs (AMD EPYC, Intel Xeon).", "single points in r²SCAN+rVV10, then rev-vdW-DF2, then r²SCAN, then PBE0-D3(BJ), in VASP, 25 runs (3 to 147 atoms): 158 to 1,581 s each on 16 vCPUs (AMD EPYC, Intel Xeon).", "r²SCAN+rVV10 vibrations of the reacting atoms, by finite differences, in VASP, 24 runs (142 to 147 atoms): 702 to 2,443 s each on 16 vCPUs (AMD EPYC, Intel Xeon).", "r²SCAN+rVV10 single points with no spin, opposed spins and as a triplet, in VASP, 12 runs (142 to 147 atoms): 395 to 783 s each on 16 vCPUs (AMD EPYC, Intel Xeon).", "r²SCAN+rVV10 relaxation of the film once the gas is taken out, in VASP, with the learned potential PET-MAD choosing the steps, 6 runs (144 atoms): 181 to 517 s each on 16 vCPUs (AMD EPYC, Intel Xeon).", "r²SCAN+rVV10 relaxation and vibrations of the free gas, in VASP, 2 runs (3 to 5 atoms): 507 to 632 s each on 16 vCPUs (Intel Xeon)."]}